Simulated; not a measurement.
{"formula": "Ba5Mo2O10", "space_group": "Cc", "property": "vacancy", "of": {"defect": "Ba vacancy", "site": ["Ba", "4a", 0.0079, 0.3164, 0.8825], "charge": 0}, "method": {"name": "r²SCAN+U (U = 2.7 eV on Mo) supercell, relaxed in a fixed cell", "program": "dft", "known_error": ""}, "notes": ["It is in an antiferromagnetic supercell of 136 atoms that repeats every 12.1 Å.", "In the compound the chemical potential of Ba is at most its element's, and wherever it is lower, the vacancy costs less by as much.", "Only the neutral defect was calculated, though in a crystal with a gap a charged one may cost less.", "An element's sites are numbered in the order in which the structure lists them.", "The remaining notes are on the crystal's structure and ground state.", "The gap in r²SCAN+U may be too narrow, but a U on Mo or W can also open a gap in a crystal that is really a metal.", "r²SCAN+U can choose the wrong magnetic order, or give one to a crystal that really has none.", "A U can give moments to a compound with one d electron that really has none, as it does the metal SrVO₃, and VO₂, whose ions really pair."], "caution": "Some of these results are doubtful; see the notes after them.", "structure": {"cell": {"a": 6.073, "b": 10.513, "c": 17.877, "beta": 90.46}, "sites": [["Ba", "4a", 0, 0, 0], ["Ba", "4a", 0.0042, -0.0027, 0.2283], ["Ba", "4a", 0.0137, 0.3365, 0.1156], ["Ba", "4a", 0.0079, 0.3164, 0.8825], ["Ba", "4a", 0.0249, 0.3458, 0.3451], ["Mo", "4a", 0.0117, 0.333, 0.5349], ["Mo", "4a", 0.4984, 0.1658, 0.1919], ["O", "4a", 0.2181, 0.4185, 0.6145], ["O", "4a", 0.2468, 0.2428, 0.4948], ["O", "4a", 0.234, 0.2732, 0.7454], ["O", "4a", 0.2493, 0.231, 0.2424], ["O", "4a", 0.2805, 0.098, 0.1085], ["O", "4a", 0.3033, 0.2594, 0.9726], ["O", "4a", 0.431, 0.4283, 0.364], ["O", "4a", 0.4908, 0.3153, 0.1175], ["O", "4a", 0.461, 0.0068, 0.2458], ["O", "4a", 0.4877, 0.0174, 0.9799]], "relaxed_in": "r²SCAN+U (U = 2.7 eV on Mo)", "starting_structure": "a guess, made by putting other elements into another crystal's structure, and relaxing or resizing it with learned potentials"}, "values": {"formation_energy_with_its_atom_put_in_its_element_eV": 2.94, "element_as": "bcc Ba (space group Im-3m)", "change_of_net_moment_muB": 0.0}, "ground_state": {"method": "r²SCAN+U", "program": "dft", "energy_above_hull_meV_per_atom": 30, "magnetic_order": "antiferromagnetic"}, "notes_on_the_results": {"notes": ["Those differ slightly, which adds to the error of any difference between the runs, and can by itself fail a check.", "Of the sites that DFT relaxed, the cheapest is Ba4.", "Relaxing moves the nearest atoms: 5 O by between 0.11 Å inwards and 0.99 Å outwards. The distances that shorten by 0.4 Å or more, to under 3.6 Å, are 1 Ba–O from 3.73 to 2.77 Å, 1 Ba–O from 4.44 to 3.48 Å and 2 O–O from 3.93 to 3.35 Å.", "The crystal's gap in r²SCAN+U is 1.50 eV, and the vacancy leaves no level deep in it, and no free electrons or holes. Its empty levels lie down to about 0.2 eV under the conduction band.", "If Ba's charge in the crystal is +2, as was assumed, its vacancy leaves two holes. A U can hold them on single atoms, so relaxations were started with them on chosen atoms, and with none chosen. In the lowest, they go mainly to 1 Mo at 3.4 Å and 1 Mo at 4.4 Å from the empty site. The moment within those atoms' spheres is 0.0 μB, against 0.4 to 0.5 in the crystal. Every start ended in that state. No start put a lone hole on a single anion. Other placements may be lower.", "A learned potential (PET-OMat) gave DFT its first guesses, and found no other low minimum by pushing the atoms around this vacancy. Two further starting structures for DFT, on one of the sites, had a new bond between two of the vacancy's anions. Those gave no clearly lower form. Also relaxed: Ba5, 0.09 eV higher (its largest move is O's 0.94 Å and its shortest new contact is Ba–O at 2.76 Å); Ba4 from a starting structure with bonded anions, 4.09 eV higher (its largest move is O's 0.97 Å and its shortest new contact is O–O at 1.47 Å); Ba4 from a starting structure with bonded anions, 4.35 eV higher (its largest move is O's 1.23 Å and its shortest new contact is O–O at 1.46 Å). Further sites were relaxed only with that potential, which puts Ba2, Ba3 and Ba1 higher, though it can misrank them.", "The remaining notes are on the crystal's structure and ground state.", "A U works against bonds between atoms of Mo or W, and favours moments in their place. In this crystal, atoms of Mo or W have moments, and their polyhedra share edges or faces. Not all such neighbours really bond. But if these do, their moments, their couplings and the gap may be false, and a form with shorter bonds may be more stable. An oxide may also seem much more stable than it is: of 36 with such moments, the U lowered the energy above the hull in 28, and by over 100 meV per atom in 11."]}, "run_times": {"this_property": ["The learned potential PET-OMat, relaxations of a supercell with a vacancy (135 atoms, 5 defect positions): 8.5 min on 16 vCPUs (AMD EPYC).", "r²SCAN+U relaxation in a fixed cell, 12 runs (3 k-points, spin-polarised): from 3.6 min (136 atoms, 9 steps) to 10 min (135 atoms, 19 steps) on 16 vCPUs (AMD EPYC), summing to 73 min.", "r²SCAN+U single point, 6 runs (spin-polarised): from 36 s (68 atoms, 6 k-points) to 3.4 min (135 atoms, 8 k-points) on 16 vCPUs (AMD EPYC), summing to 14 min.", "r²SCAN+U relaxation in a fixed cell, with its SCF unconverged (135 atoms, 3 k-points, spin-polarised, 2 steps): 48 min on 16 vCPUs (AMD EPYC).", "r²SCAN+U relaxation in a fixed cell (135 atoms, 3 k-points, spin-polarised, 16 steps): 3.0 h on 32 vCPUs (AMD EPYC).", "Together these used 135 vCPU-hours.", "Its runs, timed or not, include those on the perfect crystal, but not any shared ones behind its element's energy."]}}